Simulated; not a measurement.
{"formula": "Cu2MnSnSe4", "space_group": "I-42m", "property": "Mössbauer parameters", "of": {"nucleus": "119Sn"}, "method": {"name": "r²SCAN", "program": "dft", "known_error": "In our tests its isomer shifts missed 27 measured ones by 0.12 mm/s on average, and its splittings were typically a quarter off, and too large for tin(II)."}, "notes": ["The parameters are for atoms at rest. The splitting has the sign of eQVzz, for the excited nucleus's tabulated quadrupole moment Q of −132 mb (Stone, IAEA, INDC(NDS)-0833, 2021).", "The hyperfine field rests on the calculated magnetic order, leaves out its orbital and dipolar parts, and isn't given as a value. At Sb in Pd₂MnSb it was 15% too large (Phys. Rev. C 13, OSTI 7362589).", "The isomer shift is against CaSnO₃ or SnO₂, from the density at the nucleus by a straight line that is fitted to measured shifts. How well it ranks similar crystals hasn't been tested.", "Spin–orbit coupling is left out, which can move the gradients at and beside Sn. In our tests it moved some heavy elements' by next to nothing, and Bi's in Bi₂Se₃ by over half.", "The gradients are those of the magnetic state, whose order, uneven filling of the orbitals or slight distortion can give a site a gradient or an asymmetry that the structure's symmetry forbids.", "The remaining notes are on the crystal's structure and ground state.", "The ground state's band edges weren't searched for again with spin–orbit coupling, so its gap with that may be too wide. The ground state's two gaps alone don't show whether spin–orbit coupling has inverted the bands.", "r²SCAN can choose the wrong magnetic order, or give one to a crystal that really has none."], "caution": "The crystal's structure or ground state is in some doubt; see the notes after the results.", "structure": {"cell": {"a": 5.763, "c": 11.413}, "sites": [["Cu", "4d", 0, 0.5, 0.25], ["Mn", "2a", 0, 0, 0], ["Sn", "2b", 0, 0, 0.5], ["Se", "8i", 0.2468, 0.2468, 0.1362]], "relaxed_in": "r²SCAN", "starting_structure": "a calculated one from the Materials Project"}, "values": {"sites": {"Sn": {"isomer_shift_mm_per_s": 1.92, "quadrupole_splitting_mm_per_s": -0.01, "Vzz_1e21_V_per_m2": 0.08, "asymmetry": 0.29, "Vzz_axis": "at 50° to its shortest bond (to Se)", "contact_hyperfine_field_T": null}}}, "ground_state": {"method": "r²SCAN", "program": "dft", "energy_above_hull_meV_per_atom": 12, "magnetic_order": "antiferromagnetic"}, "notes_on_the_results": {"notes": ["At Sn the calculation gives a contact hyperfine field of zero.", "By Löwdin's projections, Sn's valence shell holds 1.35 s and 2.02 p electrons, of which the p orbital along the axis of Vzz holds 0.68 electrons, and the two across it 0.67 each on average. These counts move charge from anions to cations, so they compare only between sites with like neighbours, and to about 0.03 electron. So small an imbalance says little about the gradient. In a few test crystals an s electron was worth about +3.6 mm/s of shift, and a p electron −0.4.", "The remaining notes are on the crystal's structure and ground state.", "Calculated moments can open a gap as narrow as this crystal's in one that is really a metal, as r²SCAN's do in TaSe₂, though a real gap may also be wider."]}, "run_times": {"this_property": ["r²SCAN single point with electric field gradients (16 atoms, 300 k-points, spin-polarised): 72 s on 16 vCPUs (AMD EPYC).", "r²SCAN single point (16 atoms, 300 k-points, spin-polarised): 69 s on 16 vCPUs (AMD EPYC).", "Together these used 38 vCPU-minutes."]}}